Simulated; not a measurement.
{"material": "amorphous Al₂O₃", "defect": "interstitial K", "method": "These results are calculated by density functional theory, in the hybrid HSE06 unless a key names another functional. The film is modelled by 6 periodic cells, with no surface, which were chosen from 8 for a low energy and a wide gap. First the learned potential PET-MAD-S 1.6 quenched them from the melt at about 60 K/ps, with springs to keep hot anions from pairing. r²SCAN then aged each by keeping whichever of over 100 local disturbances lowered it, and r²SCAN+rVV10 relaxed it to zero stress. Plain r²SCAN then relaxed its atoms once more. Each site is a random hollow of a cell. The film only relaxes about the defect, and isn't melted or annealed with it, so an impurity that was there during growth may be bonded otherwise. The search can move the defect by a bond or more, and to another place at each charge. Our plane-wave PAW DFT code relaxed each charge at fixed volume and spin, first in r²SCAN (500 eV) from distorted starts and from the neighbouring charges' structures, and then in HSE06 (450 eV) from the best of those, at the k-point (¼, ¼, ¼), with Γ too for the band edges. Spin–orbit coupling and zero-point motion are left out. Charged cells have Kumagai and Oba's correction, and vertical levels that of Gake et al., both in our own code, with the film's dielectric constants from perturbation theory in r²SCAN, at Γ in one to three of its cells.", "known_error": "In our tests, mostly on vacancies, H and main-group guests in oxides and nitrides, a site's thermodynamic level in HSE06 moved by 0.05 eV in VASP at the same structures (root mean square), by 0.2 in a cell four times as large, and by 0.2 with 60% more starts, which moved a mean of six sites by 0.1. Most hardly moved, and a few by 1 eV or more. Those starts moved HSE06's vertical levels by 0.4 eV, and formation energies in both HSE06 and r²SCAN by 0.2, apart from two sites in Si₃N₄. Where we compared them, HSE06's gaps of such cells lay from about 1.5 eV under measured ones (SiO₂ and AlN) to about 1 over (Nb₂O₅), so whether a level near an edge is in a real film's gap isn't settled.", "check_against_measurements": "In HSE06, eleven vertical levels in amorphous oxides were 0.9 eV from measured absorption, photoemission and detrapping energies (root mean square), which misses our bar of 0.6, though an absorption also has the attraction that these leave out. The error in a change was 1.2 eV, against 2.1 for predicting none. HSE06's thermodynamic levels in two silicate glasses failed against redox potentials in melts: under 80% of pairs were in order, and changes were worse than predicting none. A melt compensates each charge and these cells don't, and the errors follow the defect's charge, by about 1 eV for each unit.", "definitions": "A level is the Fermi level at which two relaxed charges are equal in energy, whatever barrier lies between them. A vertical level keeps the atoms of its first charge, and has no attraction between electron and hole. Each method's edges are its own highest filled and lowest empty levels of the same cell with nothing added. They can be tail states, and they and the film's own traps can lie on the miscoordinated atoms that a fast quench leaves. U is the level at which a charge gains an electron less that at which it loses one. It is given only at sites where every carrier is on or beside the defect, and the spin on the K changes in both steps with no bond between anions made or broken, so its mean needn't be the difference of the mean levels. A carrier counts as spread if under about half of it lies in a sphere of 15 atoms' volume. So small a cell can't hold a shallow, hydrogen-like state. A state with no unpaired electron is spin-restricted. Each method has its own state of each charge, which is the lowest that it found, except that one with a spread carrier has to be 0.7 eV lower to count, and one with a carrier trapped elsewhere 0.5 eV. Charges that weren't tried can be lower, as the film itself can trap further carriers. A bond is any contact within 0.45 Å of the covalent radii's sum that no third atom bridges at over 80°. Formation energies have the Fermi level at the method's own valence edge, and exchange atoms with bcc K. They leave out what the glass itself gained, where undoing the defect shows a gain. If the K held all the change, its formal valence would be the charge. An atom's spin or share is that in its Voronoi cell.", "charges_tried": ["+1", "0"], "site": "1 of 6", "place_angstrom": [10.17, 4.12, 5.03], "the_host_cells_atoms_by_number_of_bonds_in_r2scan": {"Al": {"4": 16, "5": 25, "6": 3}, "O": {"3": 57, "4": 9}}, "structure_before_relaxing_made_from_the_r2scan_host": {"lattice_angstrom": [[10.449, 0.259, -0.019], [0.262, 10.756, 0.165], [-0.018, 0.166, 10.526]], "positions_angstrom": {"Al1": [6.58, 10.98, 6.12], "Al2": [1.52, 3.31, 2.31], "Al3": [10.37, 10.93, 10.51], "Al4": [8.77, 9.14, 6.63], "Al5": [0.96, 8.06, 4.69], "Al6": [7.98, 6.15, 5.68], "Al7": [7.41, 5.79, 0.95], "Al8": [1.61, 1.05, 4.25], "Al9": [8.69, 9.91, 3.99], "Al10": [6.87, 8.11, 9.58], "Al11": [3.22, 6.97, 6.41], "Al12": [0.59, 3.12, 9.96], "Al13": [7.49, 10.69, 8.89], "Al14": [1.97, 8.17, 0.34], "Al15": [7.81, 3.78, 6.49], "Al16": [9.69, 1.61, 2.25], "Al17": [3.84, 7.44, 8.91], "Al18": [6.01, 8.2, 6.85], "Al19": [8.77, 5.45, 8.91], "Al20": [4.64, 2.1, 4.0], "Al21": [2.36, 0.94, 8.54], "Al22": [9.95, 7.95, 9.27], "Al23": [9.3, 7.01, 3.03], "Al24": [0.28, 5.63, 0.72], "Al25": [6.92, 1.86, 1.5], "Al26": [3.53, 3.02, 10.41], "Al27": [8.29, 2.46, 8.82], "Al28": [2.07, 0.73, 1.0], "Al29": [0.48, 2.52, 6.94], "Al30": [1.43, 8.69, 7.69], "Al31": [2.34, 6.33, 3.1], "Al32": [4.79, 7.46, 1.51], "Al33": [3.37, 9.71, 3.6], "Al34": [5.03, 2.28, 7.23], "Al35": [3.55, 10.23, 6.75], "Al36": [7.92, 4.07, 3.42], "Al37": [2.69, 4.0, 5.0], "Al38": [4.94, 5.2, 5.42], "Al39": [5.03, 4.35, 2.28], "Al40": [3.0, 4.25, 7.91], "Al41": [9.11, 1.53, 5.36], "Al42": [6.05, 3.78, 9.64], "Al43": [5.94, 10.16, 3.1], "Al44": [8.3, 9.64, 1.15], "O45": [1.94, 4.58, 3.37], "O46": [7.37, 9.26, 7.85], "O47": [2.87, 2.28, 4.47], "O48": [5.61, 1.81, 5.51], "O49": [8.24, 3.07, 4.85], "O50": [7.26, 5.09, 9.97], "O51": [0.45, 1.38, 5.6], "O52": [5.01, 6.96, 5.99], "O53": [10.07, 8.86, 7.75], "O54": [2.48, 8.13, 3.67], "O55": [6.75, 4.95, 2.36], "O56": [8.8, 0.74, 9.12], "O57": [8.7, 5.3, 7.07], "O58": [3.09, 5.77, 5.11], "O59": [8.58, 5.74, 4.06], "O60": [0.42, 1.44, 0.49], "O61": [3.13, 1.2, 10.1], "O62": [4.38, 0.35, 3.52], "O63": [6.9, 3.4, 7.97], "O64": [2.2, 10.81, 2.81], "O65": [1.96, 10.34, 7.85], "O66": [0.55, 2.14, 3.14], "O67": [9.4, 3.76, 9.33], "O68": [7.03, 10.84, 1.94], "O69": [7.63, 7.79, 6.01], "O70": [8.44, 10.92, 6.26], "O71": [6.68, 4.94, 5.61], "O72": [0.93, 1.95, 8.52], "O73": [2.21, 3.86, 9.5], "O74": [0.57, 3.97, 1.0], "O75": [9.1, 6.2, 1.45], "O76": [1.55, 7.63, 6.25], "O77": [3.39, 8.48, 7.52], "O78": [3.28, 6.01, 8.01], "O79": [5.64, 2.51, 2.51], "O80": [9.16, 0.23, 1.28], "O81": [1.66, 3.81, 6.61], "O82": [7.11, 9.7, 10.31], "O83": [8.29, 7.22, 9.16], "O84": [4.59, 4.06, 4.02], "O85": [6.38, 7.2, 0.72], "O86": [4.09, 6.06, 2.31], "O87": [1.51, 6.75, 1.33], "O88": [4.86, 3.98, 0.5], "O89": [5.26, 9.76, 6.36], "O90": [4.51, 3.19, 8.81], "O91": [9.11, 2.58, 7.05], "O92": [0.46, 6.75, 3.66], "O93": [5.56, 7.6, 8.55], "O94": [9.7, 9.16, 10.57], "O95": [8.35, 2.8, 2.16], "O96": [4.81, 8.87, 2.59], "O97": [3.57, 1.15, 7.28], "O98": [8.56, 8.64, 2.68], "O99": [4.19, 3.9, 6.51], "O100": [6.98, 2.36, 10.28], "O101": [3.71, 7.99, 10.61], "O102": [1.62, 10.07, 10.91], "O103": [6.21, 0.95, 7.76], "O104": [2.65, 10.26, 5.2], "O105": [9.19, 0.72, 3.74], "O106": [2.79, 2.45, 1.48], "O107": [7.01, 10.05, 4.48], "O108": [9.82, 9.03, 5.05], "O109": [10.35, 6.18, 9.54], "O110": [1.44, 7.9, 9.27], "K111": [10.17, 4.12, 5.03]}}, "gap_in_hse06_ev": 5.67, "gap_in_r2scan_ev": 4.57, "levels": [{"charges": "+1/0", "above_valence_edge_in_hse06_ev": 5.51, "below_conduction_edge_in_hse06_ev": 0.16, "above_valence_edge_in_r2scan_ev": 4.59, "notes_on_hse06": ["Here a carrier lies mainly on the film's atoms beyond the defect's first neighbours at charge 0, in a trap that the film has anyway or that the defect made."]}], "states_in_hse06": [{"charge": "+1", "unpaired_electrons": 0, "lowest_of_the_charges_tried_at_fermi_levels": "below 5.51 eV", "formation_energy_in_r2scan_ev": -3.81, "correction_included_in_hse06_ev": 0.38, "bonds_of_the_added_K": "O at 2.47, O at 2.55, O at 2.57, O at 2.59, O at 2.64, O at 2.91, O at 3.01 Å", "other_minima": [{"uncorrected_energy_over_this_in_hse06_ev": 0.08, "unpaired_electrons": 0}], "unpaired_electrons_tried_in_either_method": [0], "starts": {"HSE06": 2, "r²SCAN": 9}, "largest_force_ev_per_angstrom": 0.038, "relaxed_positions_of_atoms_that_moved_over_0.15_angstrom": {"Al5": [1.03, 8.22, 4.63], "Al6": [7.76, 6.22, 5.68], "Al25": [7.05, 1.69, 1.42], "Al29": [0.53, 2.36, 6.98], "Al31": [2.24, 6.39, 2.98], "Al36": [7.43, 3.52, 3.31], "Al39": [4.94, 4.53, 2.28], "O59": [8.58, 6.04, 4.21], "O79": [6.03, 2.42, 2.78], "O88": [4.89, 3.85, 0.61], "K111": [10.71, 5.73, 5.75]}}, {"charge": "0", "unpaired_electrons": 1, "carriers": "some trapped elsewhere in the film", "lowest_of_the_charges_tried_at_fermi_levels": "above 5.51 eV", "formation_energy_in_r2scan_ev": 0.78, "bonds_of_the_added_K": "O at 2.51, O at 2.53, O at 2.56, O at 2.57, O at 2.67, O at 2.85, O at 3.13 Å", "atoms_with_most_spin": [{"atom": "Al5", "spin": 0.46, "from_the_added_atom_angstrom": 3.2, "bonds": "O at 1.82, O at 1.82, O at 1.91, O at 1.91 Å"}], "other_minima": [{"uncorrected_energy_over_this_in_hse06_ev": 0.07, "unpaired_electrons": 1}], "unpaired_electrons_tried_in_either_method": [1], "starts": {"HSE06": 3, "r²SCAN": 23}, "largest_force_ev_per_angstrom": 0.024, "relaxed_positions_of_atoms_that_moved_over_0.15_angstrom": {"Al5": [0.97, 8.41, 4.49], "Al6": [7.75, 6.2, 5.69], "Al25": [7.02, 1.74, 1.43], "Al29": [0.52, 2.38, 6.95], "Al36": [7.45, 3.55, 3.32], "Al39": [4.96, 4.52, 2.28], "O54": [2.63, 8.1, 3.61], "O59": [8.58, 6.02, 4.23], "O69": [7.46, 7.8, 6.15], "O76": [1.57, 7.79, 6.09], "O79": [6.02, 2.48, 2.78], "O88": [4.9, 3.86, 0.6], "O92": [0.52, 6.88, 3.61], "O104": [2.79, 10.29, 5.15], "O108": [9.63, 8.84, 5.11], "K111": [10.72, 5.9, 5.83]}}]}